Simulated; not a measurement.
{"formula": "YbNi2Sn", "space_group": "Fm-3m", "property": "Bader charges", "method": {"name": "r²SCAN, with Bader's analysis of the density", "program": "our DFT code", "known_error": "In our tests on over 100 crystals, our DFT code's and VASP's mean charges of an element differed by 0.01 e in the median, and by about 0.3 e at most, in perchlorates, where our DFT code's match a calculation with all the electrons."}, "notes": ["A Bader charge is not an oxidation state: in a salt it's usually smaller, and in an alloy it also counts how the atoms share the space.", "Our own script averages the atoms' charges, and gives any maximum of the density on a bond between two like atoms of a non-metal or metalloid to those atoms.", "Electrons between the atoms, as in an electride, count as an atom's unless the density has a maximum there.", "The values leave out spin–orbit coupling.", "The remaining notes are on the crystal's structure and ground state.", "r²SCAN binds trivalent Yb too weakly, by about 0.6 eV for each Yb atom beyond its usual error, and divalent YbCl₂ by 0.4, in our tests against measurement. It also puts Yb's filled 4f levels too high, which narrows the gap of a compound of divalent Yb or closes it."], "caution": "The crystal's structure or ground state is in some doubt; see the notes after the results.", "structure": {"cell": {"a": 6.388}, "sites": [["Yb", "4a", 0, 0, 0], ["Ni", "8c", 0.25, 0.25, 0.25], ["Sn", "4b", 0.5, 0.5, 0.5]], "relaxed_in": "r²SCAN", "starting_structure": "a measured one from the Crystallography Open Database"}, "values": {"mean_charges_e": {"Yb": 1.34, "Ni": -0.57, "Sn": -0.2}, "mean_basin_volumes_Å3": {"Yb": 13.8, "Ni": 15.3, "Sn": 20.7}}, "ground_state": {"method": "r²SCAN", "program": "our DFT code", "energy_above_hull_meV_per_atom": 120, "magnetic_order": "ferromagnetic", "kind_of_order_is_decided_in_this_method": false}, "notes_on_the_results": {"notes": ["The remaining notes are on the crystal's structure and ground state.", "The magnetic order is undecided, since the lowest states are too close to rank with confidence. DFT often gives a metal weak moments that the real one lacks, so this one's may not be real."]}, "run_times": {"this_property": ["Our DFT code, r²SCAN single point with Bader charges (8 atoms, 1,728 k-points, spin-polarised): 8.9 min on 4 vCPUs (Intel Xeon)."]}}